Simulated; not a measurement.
{"material": "amorphous La₀.₉Ti₀.₁O₁.₅₅ on monolayer WSe₂", "family": "amorphous insulators on monolayer channels", "design": {"channel": "WSe2", "host": "La", "guest": "Ti", "share": 0.1, "nitrogen": 0}, "what": "one periodic stack of partly crystallised La₀.₉Ti₀.₁O₁.₅₅ and monolayer WSe₂, with two interfaces", "formula": "La38Ti4W12H8O69Se24", "method": "A stack is periodic, with one perfect trigonal prismatic sheet of 12 formula units between the two faces of a film of the insulator. The film was melted and quenched alone by the learned potential PET-MAD, with every mass set to 25 u, and four hydrogens on each face, which extra anions balance (two H₂O in an oxide). Restraints kept it within 21 Å, the anions apart, and each hydrogen on an anion near its face. That potential, with D3's dispersion, laid the sheet on the film and set the stack's height. Then r²SCAN+rVV10 relaxed its atoms for up to about eight steps at Γ, and r²SCAN at one other k-point lined up the sheet and the film's middle by the potentials at their atoms. The insulator's edges are medians over 6 cells of the glass alone, which PET-MAD quenched and r²SCAN relaxed. They are from PBE0 with 1/ε∞ of exact exchange, in one snapshot of PET-MAD's zero-point and 300 K vibrations. The sheet is cut from the 2H crystal, as r²SCAN+rVV10 relaxes that. Its edges are the free sheet's in HSE06, each moved as spin–orbit coupling moves r²SCAN's. The code is our DFT code, but for the crystal, the spin–orbit shifts and the glass's ε∞, which are VASP's.", "check_against_measurements": {"summary": "This method failed its check, against 20 barriers for holes by photoemission on MoS₂ and WS₂ of one or more layers. A change of insulator was 1.31 eV off (root mean square), where 0.5 was allowed and predicting no change gives 1.28. The values were 1.0 eV off, and the worst, one each of TiO₂ and ZnO, 2.5 eV. Three changes of channel on silica were 0.95 eV off, against 0.57. Six conduction edges by internal photoemission were from 0.4 eV too low to 1.4 eV too high. These figures are from before hydrogen was tethered to the anions in the melt. The channel's gap, which the barrier for electrons subtracts, is unchecked, as are the density, the permittivity and the bonds.", "properties": {}}, "caveats": ["The barriers rest on the dipoles of the film's faces, which the potential and the assumed amount of hydrogen set, and the standard errors leave that out. The potential feels no long-range field, and nothing keeps a film unpolarised. So a stack's barriers are for the film's middle, between faces whose own can differ by 2 eV. An insulator that is grown on a sheet may meet it quite differently, and its screening of the sheet's gap isn't included.", "A stack has a gap if r²SCAN gives it over 0.3 eV at its one k-point. The others are averaged in, and the mean is unsound if they are the majority.", "By our own rule, a cell is partly crystallised if its cations' strongest Bragg peak is over half a perfect crystal's. Glassy ones have 0.15 to 0.4 of it, and some lie between.", "The hybrid's gaps of these glasses can miss those of real films by about 2 eV either way. Silica's is 9.9 eV against a measured 8.9 (Afanas'ev and Stesmans, 2000).", "The quick quench leaves defects in some films, such as molecules of water, or silicon with under four anions."], "this_stack": {"electron_barrier_ev": 3.435, "hole_barrier_ev": -0.089, "r2scan_gap_at_one_k_point_ev": 0.732}, "mean_of_all_stacks": {"electron_barrier_ev": 3.051, "hole_barrier_ev": 0.302, "percent_with_a_gap": 100.0}, "partly_crystallised": true, "strongest_bragg_peak_of_the_cations": 0.548, "closest_pair_across_without_hydrogen": {"atoms": "Se–O", "angstrom": 3.02}, "hydrogens_on_no_anion": 0, "oxygens_with_two_or_more_hydrogens": 0, "quench_ps": 15.3, "structure_from_learned_potential": {"lattice_angstrom": [[11.424, 0.0, 0.0], [-5.712, 9.894, 0.0], [0.0, 0.0, 25.18]], "sites_fractional": [["W", 0.1664, 0.6594, 0.0604], ["Se", 0.8356, 0.3283, 0.9948], ["Se", 0.8318, 0.3253, 0.1268], ["W", 0.3304, 0.9913, 0.0581], ["Se", 0.9996, 0.6613, 0.9955], ["Se", 0.001, 0.6607, 0.1271], ["W", 0.1669, 0.16, 0.0605], ["Se", 0.834, 0.8264, 0.9963], ["Se", 0.8342, 0.8284, 0.1281], ["W", 0.3328, 0.4933, 0.0609], ["Se", 0.9997, 0.1599, 0.9951], ["Se", 0.0007, 0.1604, 0.1272], ["W", 0.5006, 0.8269, 0.0601], ["Se", 0.1663, 0.4927, 0.9945], ["Se", 0.1669, 0.4943, 0.1271], ["W", 0.4969, 0.3258, 0.0595], ["Se", 0.1641, 0.9933, 0.9931], ["Se", 0.1694, 0.9946, 0.1263], ["W", 0.6664, 0.6626, 0.0618], ["Se", 0.3318, 0.3272, 0.9939], ["Se", 0.3333, 0.3261, 0.1269], ["W", 0.8333, 0.9935, 0.0614], ["Se", 0.5005, 0.6596, 0.9951], ["Se", 0.4987, 0.661, 0.1274], ["W", 0.6684, 0.1593, 0.059], ["Se", 0.3326, 0.8243, 0.9932], ["Se", 0.3333, 0.8277, 0.125], ["W", 0.8348, 0.4939, 0.0609], ["Se", 0.5003, 0.1605, 0.9926], ["Se", 0.4985, 0.1563, 0.1213], ["W", 0.0012, 0.8283, 0.0613], ["Se", 0.6665, 0.495, 0.9963], ["Se", 0.6643, 0.4919, 0.1252], ["W", 0.0007, 0.3272, 0.0611], ["Se", 0.6685, 0.9924, 0.9943], ["Se", 0.6654, 0.9935, 0.1268], ["O", 0.8174, 0.4455, 0.4313], ["La", 0.2565, 0.6673, 0.6642], ["O", 0.8904, 0.5051, 0.5391], ["O", 0.7856, 0.8861, 0.6521], ["La", 0.6587, 0.7497, 0.7281], ["O", 0.8839, 0.8646, 0.7586], ["O", 0.4241, 0.3397, 0.8286], ["O", 0.451, 0.6397, 0.3632], ["La", 0.9766, 0.7622, 0.693], ["La", 0.8851, 0.9626, 0.4291], ["La", 0.6625, 0.784, 0.5786], ["La", 0.2965, 0.092, 0.823], ["O", 0.2422, 0.5674, 0.4268], ["La", 0.3568, 0.8764, 0.546], ["O", 0.9653, 0.6223, 0.7671], ["O", 0.7295, 0.5879, 0.6921], ["O", 0.431, 0.2468, 0.4554], ["La", 0.1027, 0.3651, 0.5598], ["O", 0.166, 0.3189, 0.2809], ["O", 0.7281, 0.3273, 0.782], ["La", 0.6545, 0.676, 0.3442], ["O", 0.6517, 0.6084, 0.7998], ["La", 0.8916, 0.7237, 0.8315], ["La", 0.6963, 0.4454, 0.2508], ["O", 0.9928, 0.3389, 0.8116], ["O", 0.829, 0.151, 0.7271], ["O", 0.2937, 0.4018, 0.5071], ["O", 0.597, 0.8836, 0.7781], ["O", 0.241, 0.8352, 0.7171], ["O", 0.9146, 0.7154, 0.5978], ["La", 0.7217, 0.4871, 0.6136], ["La", 0.9321, 0.4087, 0.728], ["O", 0.9697, 0.1784, 0.3792], ["La", 0.316, 0.0366, 0.6639], ["La", 0.2232, 0.3905, 0.7928], ["O", 0.6224, 0.5605, 0.548], ["La", 0.5579, 0.8938, 0.8648], ["La", 0.0758, 0.601, 0.4509], ["Ti", 0.5703, 0.9778, 0.4216], ["O", 0.1144, 0.9837, 0.2692], ["O", 0.4332, 0.1413, 0.3482], ["La", 0.9553, 0.0885, 0.2926], ["O", 0.3683, 0.855, 0.263], ["O", 0.6982, 0.2898, 0.6712], ["Ti", 0.3936, 0.4742, 0.6606], ["O", 0.7113, 0.3275, 0.3161], ["O", 0.4956, 0.2079, 0.238], ["O", 0.4133, 0.476, 0.7313], ["O", 0.8356, 0.899, 0.3372], ["O", 0.8133, 0.1926, 0.5841], ["O", 0.4613, 0.3664, 0.6376], ["O", 0.1707, 0.6078, 0.5522], ["O", 0.8112, 0.6425, 0.2871], ["Ti", 0.0414, 0.6551, 0.5772], ["O", 0.1218, 0.8805, 0.8264], ["La", 0.011, 0.7638, 0.3315], ["O", 0.2231, 0.434, 0.6433], ["O", 0.1079, 0.0832, 0.4688], ["O", 0.0078, 0.5592, 0.6476], ["O", 0.4151, 0.964, 0.8307], ["O", 0.4274, 0.1543, 0.7445], ["O", 0.0017, 0.3442, 0.4738], ["O", 0.1249, 0.1722, 0.8574], ["O", 0.6163, 0.5637, 0.4264], ["O", 0.1924, 0.8046, 0.3909], ["O", 0.617, 0.2605, 0.5648], ["O", 0.3034, 0.0666, 0.5653], ["O", 0.3785, 0.6252, 0.8575], ["La", 0.2045, 0.7371, 0.8014], ["O", 0.839, 0.8493, 0.5135], ["O", 0.4877, 0.6566, 0.6491], ["La", 0.0624, 0.9608, 0.5569], ["La", 0.8073, 0.6381, 0.4845], ["La", 0.8927, 0.331, 0.3561], ["O", 0.0971, 0.982, 0.6587], ["La", 0.1718, 0.2928, 0.4254], ["La", 0.2755, 0.0323, 0.4201], ["La", 0.7826, 0.2805, 0.4968], ["O", 0.0896, 0.7739, 0.5117], ["O", 0.7259, 0.1136, 0.8467], ["La", 0.2946, 0.695, 0.3401], ["La", 0.5916, 0.351, 0.391], ["O", 0.8001, 0.1533, 0.2869], ["La", 0.9733, 0.0965, 0.6704], ["O", 0.4416, 0.9763, 0.4646], ["O", 0.197, 0.1513, 0.3633], ["O", 0.105, 0.1943, 0.7495], ["O", 0.6438, 0.8753, 0.4402], ["O", 0.0693, 0.1602, 0.5855], ["La", 0.8358, 0.3638, 0.8624], ["La", 0.322, 0.2238, 0.2908], ["O", 0.4925, 0.9119, 0.3592], ["La", 0.5562, 0.5214, 0.8768], ["La", 0.6091, 0.0936, 0.7567], ["La", 0.567, 0.077, 0.2946], ["La", 0.4513, 0.624, 0.4627], ["La", 0.5765, 0.3982, 0.7485], ["O", 0.7644, 0.8557, 0.8713], ["O", 0.0434, 0.5975, 0.872], ["La", 0.4097, 0.2925, 0.5409], ["O", 0.7464, 0.5083, 0.8781], ["O", 0.0414, 0.5618, 0.3409], ["O", 0.5103, 0.0075, 0.6283], ["O", 0.6928, 0.1579, 0.4122], ["La", 0.9071, 0.0855, 0.8055], ["Ti", 0.6626, 0.1745, 0.6159], ["O", 0.9074, 0.7657, 0.408], ["O", 0.1919, 0.8088, 0.6136], ["O", 0.4761, 0.7655, 0.5355], ["O", 0.5337, 0.4336, 0.3082], ["O", 0.182, 0.5549, 0.7427], ["H", 0.1731, 0.3763, 0.2516], ["H", 0.4738, 0.1746, 0.2019], ["H", 0.3383, 0.8361, 0.2267], ["H", 0.1155, 0.954, 0.2334], ["H", 0.7971, 0.8801, 0.9072], ["H", 0.1213, 0.1812, 0.8953], ["H", 0.3226, 0.5999, 0.889], ["H", 0.0662, 0.6265, 0.9083]]}, "structure_after_r2scan": {"lattice_angstrom": [[11.424, 0.0, 0.0], [-5.712, 9.894, 0.0], [0.0, 0.0, 25.18]], "sites_fractional": [["W", 0.1261, 0.5949, 0.0595], ["Se", 0.7946, 0.2636, 0.9933], ["Se", 0.7923, 0.2621, 0.1265], ["W", 0.2913, 0.9262, 0.0573], ["Se", 0.9585, 0.595, 0.9933], ["Se", 0.9597, 0.5959, 0.1263], ["W", 0.1269, 0.0962, 0.0593], ["Se", 0.7925, 0.7613, 0.9933], ["Se", 0.7938, 0.7622, 0.1269], ["W", 0.2919, 0.4275, 0.0604], ["Se", 0.9596, 0.0964, 0.9938], ["Se", 0.9609, 0.0961, 0.1264], ["W", 0.4594, 0.7629, 0.0599], ["Se", 0.1264, 0.4287, 0.9931], ["Se", 0.1265, 0.4295, 0.1268], ["W", 0.4574, 0.2609, 0.0592], ["Se", 0.1241, 0.9285, 0.9919], ["Se", 0.1275, 0.9285, 0.1242], ["W", 0.6269, 0.5963, 0.0601], ["Se", 0.2929, 0.2632, 0.9928], ["Se", 0.2926, 0.2609, 0.1266], ["W", 0.7938, 0.9284, 0.0603], ["Se", 0.459, 0.5953, 0.9945], ["Se", 0.4593, 0.5962, 0.1265], ["W", 0.6276, 0.0966, 0.059], ["Se", 0.2924, 0.7596, 0.9919], ["Se", 0.2921, 0.7626, 0.1252], ["W", 0.7933, 0.4292, 0.0598], ["Se", 0.46, 0.0957, 0.9918], ["Se", 0.4567, 0.0907, 0.1227], ["W", 0.9585, 0.7615, 0.0594], ["Se", 0.6261, 0.4284, 0.9938], ["Se", 0.6244, 0.4273, 0.1252], ["W", 0.9603, 0.2635, 0.0603], ["Se", 0.628, 0.9291, 0.9943], ["Se", 0.6267, 0.9301, 0.1262], ["O", 0.8102, 0.4463, 0.4323], ["La", 0.262, 0.6911, 0.6645], ["O", 0.9193, 0.5308, 0.5376], ["O", 0.8048, 0.911, 0.6542], ["La", 0.6731, 0.7711, 0.7271], ["O", 0.9033, 0.89, 0.7609], ["O", 0.4233, 0.3487, 0.8269], ["O", 0.4241, 0.6079, 0.3637], ["La", 0.9943, 0.7901, 0.6917], ["La", 0.8966, 0.9867, 0.4272], ["La", 0.6803, 0.8042, 0.5805], ["La", 0.2566, 0.1157, 0.804], ["O", 0.2782, 0.6434, 0.4383], ["La", 0.372, 0.8939, 0.5445], ["O", 0.9739, 0.6472, 0.7734], ["O", 0.7401, 0.6116, 0.6909], ["O", 0.4017, 0.2839, 0.4464], ["La", 0.1116, 0.3928, 0.5619], ["O", 0.1899, 0.3044, 0.2597], ["O", 0.7344, 0.353, 0.7853], ["La", 0.6446, 0.6951, 0.3442], ["O", 0.6601, 0.6282, 0.803], ["La", 0.8986, 0.7548, 0.8331], ["La", 0.698, 0.4593, 0.2562], ["O", 0.0038, 0.3606, 0.8108], ["O", 0.8485, 0.1874, 0.7267], ["O", 0.3, 0.425, 0.5129], ["O", 0.6544, 0.9289, 0.7802], ["O", 0.238, 0.8658, 0.72], ["O", 0.9282, 0.7412, 0.5933], ["La", 0.7434, 0.5128, 0.6129], ["La", 0.9384, 0.4368, 0.7279], ["O", 0.0084, 0.2073, 0.3728], ["La", 0.3319, 0.0636, 0.6593], ["La", 0.233, 0.4234, 0.7936], ["O", 0.6311, 0.5781, 0.5454], ["La", 0.5776, 0.9086, 0.8629], ["La", 0.0793, 0.6228, 0.4449], ["Ti", 0.5834, 0.9745, 0.4235], ["O", 0.114, 0.9975, 0.2526], ["O", 0.4431, 0.149, 0.3524], ["La", 0.972, 0.108, 0.2895], ["O", 0.3939, 0.8687, 0.2591], ["O", 0.7061, 0.3173, 0.6718], ["Ti", 0.3987, 0.4958, 0.6617], ["O", 0.7149, 0.3344, 0.3183], ["O", 0.5048, 0.2169, 0.2345], ["O", 0.4265, 0.5044, 0.7322], ["O", 0.8543, 0.912, 0.3354], ["O", 0.8293, 0.2217, 0.5866], ["O", 0.4658, 0.3871, 0.638], ["O", 0.198, 0.6358, 0.5691], ["O", 0.8102, 0.6571, 0.2933], ["Ti", 0.0608, 0.6857, 0.5753], ["O", 0.1333, 0.9023, 0.84], ["La", 0.0171, 0.8242, 0.3308], ["O", 0.2233, 0.4472, 0.6495], ["O", 0.1149, 0.107, 0.4692], ["O", 0.009, 0.5874, 0.6505], ["O", 0.4385, 0.9603, 0.8226], ["O", 0.4383, 0.1755, 0.7407], ["O", 0.0201, 0.3681, 0.4705], ["O", 0.1242, 0.1962, 0.8619], ["O", 0.6377, 0.5891, 0.4225], ["O", 0.1942, 0.8242, 0.3823], ["O", 0.6323, 0.2853, 0.5647], ["O", 0.3183, 0.093, 0.559], ["O", 0.4028, 0.6353, 0.862], ["La", 0.2129, 0.7643, 0.8031], ["O", 0.8485, 0.8751, 0.5132], ["O", 0.4922, 0.6788, 0.6487], ["La", 0.0737, 0.9884, 0.5569], ["La", 0.8192, 0.6621, 0.4841], ["La", 0.8987, 0.3345, 0.3611], ["O", 0.1121, 0.0123, 0.6586], ["La", 0.1954, 0.3118, 0.4298], ["La", 0.2763, 0.0352, 0.4247], ["La", 0.7994, 0.2976, 0.498], ["O", 0.1228, 0.7984, 0.5115], ["O", 0.7399, 0.1438, 0.8545], ["La", 0.3023, 0.7103, 0.3423], ["La", 0.5925, 0.3701, 0.3913], ["O", 0.8094, 0.1634, 0.2856], ["La", 0.9911, 0.1258, 0.6716], ["O", 0.4623, 0.0002, 0.4635], ["O", 0.1632, 0.0802, 0.3549], ["O", 0.1346, 0.2074, 0.7562], ["O", 0.6459, 0.855, 0.4296], ["O", 0.0771, 0.1844, 0.5863], ["La", 0.8548, 0.3917, 0.8624], ["La", 0.3227, 0.2058, 0.2932], ["O", 0.5137, 0.9233, 0.3582], ["La", 0.5591, 0.5247, 0.8755], ["La", 0.6161, 0.1185, 0.7604], ["La", 0.581, 0.0906, 0.2954], ["La", 0.4647, 0.6379, 0.4665], ["La", 0.5816, 0.4151, 0.7443], ["O", 0.7982, 0.899, 0.8765], ["O", 0.0908, 0.5954, 0.8813], ["La", 0.4239, 0.3197, 0.5404], ["O", 0.7688, 0.5436, 0.8899], ["O", 0.0682, 0.5504, 0.3498], ["O", 0.525, 0.0318, 0.6283], ["O", 0.7331, 0.1409, 0.4207], ["La", 0.9096, 0.1102, 0.806], ["Ti", 0.6758, 0.1997, 0.6171], ["O", 0.942, 0.805, 0.416], ["O", 0.2031, 0.8408, 0.6149], ["O", 0.5119, 0.8062, 0.5317], ["O", 0.5313, 0.4374, 0.3086], ["O", 0.1928, 0.5826, 0.7454], ["H", 0.2214, 0.4, 0.2588], ["H", 0.4661, 0.1673, 0.2023], ["H", 0.3451, 0.8516, 0.2262], ["H", 0.1066, 0.9642, 0.2169], ["H", 0.8464, 0.9412, 0.9087], ["H", 0.1273, 0.1948, 0.9001], ["H", 0.3303, 0.62, 0.8861], ["H", 0.0948, 0.6602, 0.9069]]}, "definitions": "The barrier for holes is the channel's valence edge less the insulator's, and that for electrons is the insulator's conduction edge less the channel's. By our own rule, the glass's valence edge passes over one filled level for every 20 anions, which in oxides usually puts it 0.2 to 0.7 eV under the highest, and with nitrogen can put it further. Its conduction edge passes over up to as many empty levels that are spread over fewer than ten atoms.", "run_times": ["r²SCAN and HSE06 on the channel in our DFT code, 2 runs (3 to 12 atoms): 24 to 45 s each on 16 vCPUs (AMD EPYC, Intel Xeon).", "melt, quench and vibrations of the glass with PET-MAD, 6 runs (92 atoms): 1,781 to 1,910 s each on 4 vCPUs (AMD EPYC).", "r²SCAN relaxation of the glass in our DFT code, 6 runs (92 atoms): 167 to 620 s each on 16 vCPUs (AMD EPYC).", "levels of the glass in our DFT code, once with HSE06 and twice with dielectric-dependent PBE0, 6 runs (92 atoms): 241 to 458 s each on 16 vCPUs (AMD EPYC, Intel Xeon).", "melt and quench of the film with PET-MAD, 16 runs (119 atoms): 1,855 to 2,255 s each on 4 vCPUs (AMD EPYC).", "relaxation of the sheet on the film with PET-MAD and D3, 16 runs (155 atoms): 254 to 680 s each on 4 vCPUs (AMD EPYC).", "r²SCAN+rVV10 relaxation of the stack in our DFT code, 15 runs (155 atoms): 105 to 240 s each on 16 vCPUs (AMD EPYC, Intel Xeon).", "r²SCAN+rVV10 relaxation of the stack in our DFT code, with no result as it stopped with an error, 2 runs: 330 to 452 s each on 16 vCPUs (AMD EPYC)."]}